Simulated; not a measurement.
{"defect": "a vacancy of In", "place": "2.1 Å into the In₀.₅Ga₀.₅P from interface 1, the (001) interface of GaAs under In₀.₅Ga₀.₅P", "stack": "In₀.₅Ga₀.₅P on GaAs(001)", "series": ["the In vacancy in a stack of In₀.₅Ga₀.₅P on GaAs(001), by its depth at interface 1, the (001) interface of GaAs under In₀.₅Ga₀.₅P"], "model": "The clean cell has 192 atoms and is 11.3 × 11.3 Å in the plane. It repeats 18 Å of GaAs and 16 Å of In₀.₅Ga₀.₅P, with no vacuum. The cell is a coherent (001) superlattice of 18 Å of GaAs and 16 Å of In₀.₅Ga₀.₅P, with GaAs's r²SCAN lattice constant in the plane (a = 5.668 Å). The In₀.₅Ga₀.₅P is compressed by 0.2%. An alloy is ordered, so that each site's four neighbours have their sublattice's mean composition, and its band edges differ somewhat from a random one's. Both interfaces have Ga–P bonds. It was built from the ideal lattices, and r²SCAN relaxed its atoms and its period.", "method": "Plane-wave PAW DFT in our DFT code, with waves that fade out about a cutoff of 510 eV and end at 561, the one k-point (¼, ¼, ¼) and 0.01 eV of Gaussian smearing. The meta-GGA r²SCAN and the screened hybrid HSE06 each relaxed all the atoms, at a fixed lattice. The learned potential PET-MAD, which knows no charge, relaxed 66 starts near this site and proposed 32 forms. Rough neutral single points, and then the relaxed states' orbitals, suggested which charges could be stable with the Fermi level between about -0.4 and 1.5 eV on HSE06's scale below. No charge past ±4 was tried, nor past ±2 in a cell that differs from the clean one only by an O atom or an added H. r²SCAN relaxed the likeliest forms, and some that were built by rule, with the charge +3, +2, +1, 0, −1, −2 or −3. In each charge that it held, it also relaxed any new form among the lowest two that another learned potential found from those forms and 32 or more distortions. That search had two rounds, whose starts and forms are counted together, repeats included. The second had more and other distortions, and handed up to twice as many forms to r²SCAN. HSE06 relaxed the lowest of them and further starts, with the charge +3, +2, +1, 0, −1, −2 or −3. Each charge's lowest state was then solved again, in every functional, with a free spin and a search for lower electronic states. A charge counts only if it stays at the defect. Its periodic images are removed by this study's own solution of Komsa and Pasquarello's model, with a Gaussian charge and a fitted dipole between layers of calculated permittivity, lined up at the far atoms. As a check, HSE06 relaxed each state again in a cell of twice the area, without that search. A layer's band edges are calculated apart, in the same functional on a k-mesh, and lined up by the potential at its inner atoms. They are the bulk material's, and lack a thin layer's confinement, though a monolayer's are those of the lone sheet. A crystal's have r²SCAN's shift from spin–orbit coupling, which nothing else has, and a glass's lie in the tails of its bands. No energy has vibrations or temperature.", "known_errors": "Against 10 measured levels of dangling bonds at Si and SiC under SiO₂, HSE06 was 0.58 eV off on average (28% of the gap). That failed our check, as it did no better between like cases than predicting no change. On Si its +1/0 levels were on average 0.31 eV too low (28%), and its 0/−1 levels 0.13 eV too high (12%). On SiC those of a C adatom over a second-layer C, which may not be the measured centre, were 2.01 eV too high (62%). Against 46 measured levels of main-group defects in bulk crystals, placed in the middle of such stacks' channels, HSE06 gave a value for 43, and was 0.13 eV off on average (7% of the gap). That missed our marks, but beat predicting no change between like cases. Against 24 measured levels of transition metals placed likewise, HSE06 was 0.18 eV off on average (13% of the gap). That passed our check. Against 7 measured valence offsets of heterojunctions, HSE06 was 0.12 eV off on average (23% of their size). That missed our marks, but beat predicting no change between like cases. HSE06's isotropic hyperfine couplings were a median of 22% from 9 measured ones. That missed our marks, but beat predicting no change between like cases. A 4×4 k-mesh moved r²SCAN's formation energies of seven defects by up to 0.03 eV (about 1%) in a stack on Si that is 12 Å wide, and a Si vacancy's by 0.18 eV (about 5%) in one of 11 Å. The search for forms had one round unless the method says two, and it can miss a lower one, above all in a glass. After one round, a harder search put some charge over 0.1 eV lower in r²SCAN in 18 of 70 random defects, by 0.55 eV on average (19% of those formation energies) and up to 1.3. After two, a third round did so in 8 of 50 others, by 0.47 eV on average (23% of those formation energies) and up to 1.0. A state with fewer than two unpaired electrons had our DFT code's light search for lower electronic states, and its standard one lowered none of 180 such states. In 139 defects, VASP's r²SCAN levels on the same structures differed by 0.02 eV on average (0.8% of the first layer's HSE06 gap).", "notes": ["In HSE06's charge +3, +2, +1 and 0 a neighbouring P has moved into the vacant site and left its own, which makes another defect. So a level between such a charge and another joins two different defects.", "At a level outside the gap of GaAs, one of the two charges would in time give its carrier to those bands. It stays at the defect here, since this thin cell's gap is wider or its own atoms hold it."], "conventions": "Edges, levels and orbitals count from each functional's own valence edge of GaAs, where that layer comes nearest to the defect. A formation energy has the Fermi level there, and exchanges atoms with tetragonal In. A solid element has its r²SCAN structure, a dense k-mesh, and no spin unless it's Cr, Mn, Fe, Co or Ni. A hybrid's energy for a metal is a doubtful zero, as the program often warned there of an unstable state, and its search lowered Co and Ni by 0.1 to 0.3 eV an atom. Atoms keep their numbers in the clean stack. The near atoms' places count from the defect's centre, with z across the layers. Each is at its periodic image nearest that, so a bond may cross the cell's edge. An IAO charge is an atom's charge in our DFT code's intrinsic atomic orbitals. A distortion includes any shift of whole layers against each other, which so small a cell can exaggerate.", "the_site_in_the_clean_stack_in_HSE06": {"atoms": [{"atom": "In116", "bonds_angstrom": ["P 2.525", "P 2.525", "P 2.531", "P 2.531"], "bond_angles_degrees": [106.8, 106.8, 109.9, 109.9, 111.3, 112.1], "iao_charge": 0.3}], "distances_between_its_neighbours_angstrom": [4.06, 4.06, 4.14, 4.14, 4.17, 4.2]}, "band_edges_eV": {"HSE06": {"GaAs": {"valence": 0.0, "conduction": 1.25}, "In₀.₅Ga₀.₅P": {"valence": -0.36, "conduction": 1.4}}, "HISS": {"GaAs": {"valence": 0.0, "conduction": 1.62}, "In₀.₅Ga₀.₅P": {"valence": -0.39, "conduction": 1.76}}, "TASK": {"GaAs": {"valence": 0.0, "conduction": 1.56}, "In₀.₅Ga₀.₅P": {"valence": -0.33, "conduction": 1.79}}, "r²SCAN": {"GaAs": {"valence": 0.0, "conduction": 0.85}, "In₀.₅Ga₀.₅P": {"valence": -0.31, "conduction": 1.05}}, "G₀W₀ from HSE06, in the bulk crystal, on HSE06's scale, with no like correction to the defect's levels": {"known_error": "G₀W₀'s edges aren't shown to be better than the hybrids'. It has no vertex terms or vibrations, its gap of Si is 1.41 eV, or 26% over the 1.12 measured at room temperature, and a start from r²SCAN made seven crystals' gaps 6 to 15% narrower.", "GaAs": {"valence": -0.58, "conduction": 0.91}, "In₀.₅Ga₀.₅P": {"valence": -0.95, "conduction": 1.04}}}, "lowest held charges as the Fermi level rises through the gap of GaAs": {"HSE06": ["+1", "−2", "−3"], "HISS": ["+3", "+1", "−2", "−3"], "TASK": ["+1", "−2", "−3"], "r²SCAN": ["+1", "−2", "−3"]}, "charge_transition_levels": [{"charges": "+3/+2", "eV": {"HSE06": 0.13, "HISS": 0.32, "TASK": -0.03, "r²SCAN": -0.13}, "against GaAs": {"in the gap": ["HSE06", "HISS"], "under the valence edge": ["TASK", "r²SCAN"]}, "in_HSE06": {"both_charges_can_be_the_lowest": false, "mass_weighted_distortion_angstrom_root_u": 7.7, "from the edges of GaAs, eV": {"over_valence": 0.13, "under_conduction": 1.12}, "from the edges of In₀.₅Ga₀.₅P, eV": {"over_valence": 0.48, "under_conduction": 1.27}, "at the fixed atoms of charge +3": {"vertical_level_eV": 0.54, "relaxation_energy_eV": 0.41}, "eV in a cell of twice the area": 0.15}}, {"charges": "+3/+1", "eV": {"HSE06": -0.1, "HISS": 0.11, "TASK": -0.24, "r²SCAN": -0.31}, "against GaAs": {"under the valence edge": ["HSE06", "TASK", "r²SCAN"], "in the gap": ["HISS"]}, "in_HSE06": {"both_charges_can_be_the_lowest": true, "mass_weighted_distortion_angstrom_root_u": 23.9, "note": "The two charges differ in their bonds, so the distortion and any relaxation energy include that rebonding, which may have a barrier.", "from the edges of GaAs, eV": {"over_valence": -0.1, "under_conduction": 1.35}, "from the edges of In₀.₅Ga₀.₅P, eV": {"over_valence": 0.25, "under_conduction": 1.51}, "eV in a cell of twice the area": -0.05}}, {"charges": "+2/+1", "eV": {"HSE06": -0.34, "HISS": -0.1, "TASK": -0.46, "r²SCAN": -0.5}, "against GaAs": {"under the valence edge": ["HSE06", "HISS", "TASK", "r²SCAN"]}, "in_HSE06": {"both_charges_can_be_the_lowest": false, "mass_weighted_distortion_angstrom_root_u": 23.2, "note": "The two charges differ in their bonds, so the distortion and any relaxation energy include that rebonding, which may have a barrier.", "from the edges of GaAs, eV": {"over_valence": -0.34, "under_conduction": 1.58}, "from the edges of In₀.₅Ga₀.₅P, eV": {"over_valence": 0.02, "under_conduction": 1.74}, "at the fixed atoms of charge +2": {"vertical_level_eV": 0.37, "relaxation_energy_eV": 0.71}, "eV in a cell of twice the area": -0.26}}, {"charges": "+1/0", "eV": {"HSE06": 0.82, "HISS": 1.06, "TASK": 0.71, "r²SCAN": 0.53}, "against GaAs": {"in the gap": ["HSE06", "HISS", "TASK", "r²SCAN"]}, "in_HSE06": {"both_charges_can_be_the_lowest": false, "mass_weighted_distortion_angstrom_root_u": 6.6, "from the edges of GaAs, eV": {"over_valence": 0.82, "under_conduction": 0.42}, "from the edges of In₀.₅Ga₀.₅P, eV": {"over_valence": 1.18, "under_conduction": 0.58}, "at the fixed atoms of charge +1": {"vertical_level_eV": 1.25, "relaxation_energy_eV": 0.43}, "at the fixed atoms of charge 0": {"vertical_level_eV": 0.36, "relaxation_energy_eV": 0.46}, "eV in a cell of twice the area": 0.8}}, {"charges": "+1/−2", "eV": {"HSE06": 0.65, "HISS": 0.77, "TASK": 0.45, "r²SCAN": 0.37}, "against GaAs": {"in the gap": ["HSE06", "HISS", "TASK", "r²SCAN"]}, "in_HSE06": {"both_charges_can_be_the_lowest": true, "mass_weighted_distortion_angstrom_root_u": 17.0, "note": "The two charges differ in their bonds, so the distortion and any relaxation energy include that rebonding, which may have a barrier.", "from the edges of GaAs, eV": {"over_valence": 0.65, "under_conduction": 0.59}, "from the edges of In₀.₅Ga₀.₅P, eV": {"over_valence": 1.01, "under_conduction": 0.75}, "eV in a cell of twice the area": 0.62}}, {"charges": "0/−1", "eV": {"HSE06": 0.71, "HISS": 0.61, "TASK": 0.28, "r²SCAN": 0.33}, "against GaAs": {"in the gap": ["HSE06", "HISS", "TASK", "r²SCAN"]}, "in_HSE06": {"both_charges_can_be_the_lowest": false, "mass_weighted_distortion_angstrom_root_u": 16.5, "note": "The two charges differ in their bonds, so the distortion and any relaxation energy include that rebonding, which may have a barrier.", "from the edges of GaAs, eV": {"over_valence": 0.71, "under_conduction": 0.53}, "from the edges of In₀.₅Ga₀.₅P, eV": {"over_valence": 1.07, "under_conduction": 0.69}, "at the fixed atoms of charge 0": {"vertical_level_eV": 1.08, "relaxation_energy_eV": 0.36}, "eV in a cell of twice the area": 0.66}}, {"charges": "−1/−2", "eV": {"HSE06": 0.42, "HISS": 0.65, "TASK": 0.37, "r²SCAN": 0.25}, "against GaAs": {"in the gap": ["HSE06", "HISS", "TASK", "r²SCAN"]}, "in_HSE06": {"both_charges_can_be_the_lowest": false, "mass_weighted_distortion_angstrom_root_u": 3.0, "from the edges of GaAs, eV": {"over_valence": 0.42, "under_conduction": 0.83}, "from the edges of In₀.₅Ga₀.₅P, eV": {"over_valence": 0.78, "under_conduction": 0.98}, "at the fixed atoms of charge −1": {"vertical_level_eV": 0.63, "relaxation_energy_eV": 0.21}, "at the fixed atoms of charge −2": {"vertical_level_eV": 0.22, "relaxation_energy_eV": 0.2}, "eV in a cell of twice the area": 0.4}}, {"charges": "−2/−3", "eV": {"HSE06": 0.71, "HISS": 0.97, "TASK": 0.69, "r²SCAN": 0.53}, "against GaAs": {"in the gap": ["HSE06", "HISS", "TASK", "r²SCAN"]}, "in_HSE06": {"both_charges_can_be_the_lowest": true, "mass_weighted_distortion_angstrom_root_u": 3.2, "from the edges of GaAs, eV": {"over_valence": 0.71, "under_conduction": 0.54}, "from the edges of In₀.₅Ga₀.₅P, eV": {"over_valence": 1.06, "under_conduction": 0.69}, "at the fixed atoms of charge −2": {"vertical_level_eV": 1.02, "relaxation_energy_eV": 0.31}, "at the fixed atoms of charge −3": {"vertical_level_eV": 0.5, "relaxation_energy_eV": 0.21}, "eV in a cell of twice the area": 0.64}}], "U = E(q+1) + E(q−1) − 2E(q), in eV, by q": {"+2": {"HSE06": -0.47, "HISS": -0.42, "TASK": -0.44, "r²SCAN": -0.38}, "+1": {"HSE06": 1.16, "HISS": 1.16, "TASK": 1.17, "r²SCAN": 1.04}, "0": {"HSE06": -0.11, "HISS": -0.46, "TASK": -0.43, "r²SCAN": -0.2}, "−1": {"HSE06": -0.29, "HISS": 0.04, "TASK": 0.09, "r²SCAN": -0.08}, "−2": {"HSE06": 0.29, "HISS": 0.32, "TASK": 0.32, "r²SCAN": 0.28}}, "charge_states": [{"charge": "+3", "formation_energy_eV": {"HSE06": 3.23, "HISS": 3.29, "r²SCAN": 3.94}, "in_HSE06": {"net_spin_moment_mu_B": 0, "atoms": [{"atom": "P124", "bonds_angstrom": {"P126": 2.245, "P110": 2.273, "P108": 2.288}, "bond_angles_degrees": [105.6, 106.1, 107.7], "iao_charge": 0.07, "iao_charge_in_the_clean_stack": -0.23}, {"atom": "P126", "bonds_angstrom": {"P124": 2.245, "Ga118": 2.429, "Ga134": 2.453, "In132": 2.587}, "bond_angles_degrees": [102.9, 106.0, 108.3, 110.3, 110.9, 117.2], "iao_charge": -0.09, "iao_charge_in_the_clean_stack": -0.23}, {"atom": "P108", "bonds_angstrom": {"P124": 2.288, "Ga100": 2.445, "Ga120": 2.466, "Ga104": 2.482}, "bond_angles_degrees": [104.7, 107.7, 108.2, 109.0, 112.1, 114.5], "iao_charge": -0.04, "iao_charge_in_the_clean_stack": -0.18}, {"atom": "P110", "bonds_angstrom": {"P124": 2.273, "Ga102": 2.446, "Ga117": 2.451, "Ga99": 2.464}, "bond_angles_degrees": [105.9, 107.1, 109.4, 109.9, 110.3, 113.9], "iao_charge": -0.04, "iao_charge_in_the_clean_stack": -0.18}, {"atom": "Ga119", "bonds_angstrom": {"P107": 2.297, "P112": 2.308, "P127": 2.313}, "bond_angles_degrees": [114.8, 120.0, 120.9], "iao_charge": 0.29, "iao_charge_in_the_clean_stack": 0.15}, {"atom": "In131", "bonds_angstrom": {"P142": 2.461, "P139": 2.468, "P125": 2.473}, "bond_angles_degrees": [113.5, 119.0, 119.3], "iao_charge": 0.43, "iao_charge_in_the_clean_stack": 0.3}, {"atom": "Ga136", "bonds_angstrom": {"P140": 2.294, "P144": 2.303, "P128": 2.312}, "bond_angles_degrees": [116.4, 118.9, 121.0], "iao_charge": 0.29, "iao_charge_in_the_clean_stack": 0.15}], "distances_across_the_defect_angstrom": {"P124–P126": 2.24, "P124–P110": 2.27, "P124–P108": 2.29, "P126–P110": 3.6, "P126–P108": 3.62, "P108–P110": 3.68}, "new_bonds_angstrom": {"P108–P124": 2.29, "P110–P124": 2.27, "P124–P126": 2.24}, "broken_bonds_angstrom": {"Ga119–P124": 4.47, "P124–In131": 4.28, "P124–Ga136": 4.47}, "largest_move_of_a_host_atom_angstrom": {"within 5 Å": 2.5, "beyond": 0.1}, "localised_orbitals": [{"eV": 0.48, "spin": "both", "filling": 0.0, "share_on_the_near_atoms": 0.57, "largest_shares": {"In131": 0.16, "Ga119": 0.11, "Ga136": 0.11, "P124": 0.05}}, {"eV": 1.01, "spin": "both", "filling": 0.0, "share_on_the_near_atoms": 0.54, "largest_shares": {"Ga119": 0.11, "P124": 0.1, "P108": 0.06, "In113": 0.06}}], "included_correction_for_periodic_images_eV": 0.28, "near_atoms_angstrom": {"P124": [-0.03, 0.05, 0.06], "P108": [1.23, -1.33, -1.27], "P126": [-1.41, -1.28, 1.22], "P110": [-1.37, 1.29, -1.31], "Ga104": [2.73, 0.05, -2.68], "Ga99": [0.01, 2.76, -2.73], "Ga120": [2.74, -2.76, 0.05], "Ga100": [-0.08, -2.79, -2.73], "In132": [0.01, -2.77, 2.78], "Ga134": [-2.77, 0.03, 2.79], "Ga117": [-2.79, 2.78, 0.02], "Ga102": [-2.85, -0.05, -2.72], "Ga118": [-2.82, -2.8, -0.06], "In131": [-0.22, 3.08, 3.07], "Ga119": [3.13, 3.2, -0.28], "Ga136": [3.12, -0.28, 3.21], "P128": [4.12, -1.36, 1.42], "P122": [-4.1, 1.41, 1.43], "P112": [4.2, 1.5, -1.42], "P107": [1.43, 4.22, -1.45], "P142": [-1.51, 1.37, 4.29], "P125": [-1.55, 4.3, 1.38], "P140": [1.51, -1.46, 4.34], "P144": [4.17, 1.46, 4.28], "P127": [4.18, 4.32, 1.45], "P139": [1.61, 4.25, 4.24]}}, "change of HSE06's formation energy in a cell of twice the area, eV": 0.05}, {"charge": "+2", "formation_energy_eV": {"HSE06": 3.36, "HISS": 3.61, "r²SCAN": 3.82}, "in_HSE06": {"net_spin_moment_mu_B": 1, "atoms": [{"atom": "P124", "bonds_angstrom": {"P126": 2.242, "P110": 2.276, "P108": 2.293}, "bond_angles_degrees": [105.7, 106.3, 108.3], "iao_charge": 0.09, "iao_charge_in_the_clean_stack": -0.23}, {"atom": "P126", "bonds_angstrom": {"P124": 2.242, "Ga118": 2.423, "Ga134": 2.462, "In132": 2.59}, "bond_angles_degrees": [102.8, 106.1, 107.9, 110.1, 111.5, 117.3], "iao_charge": -0.09, "iao_charge_in_the_clean_stack": -0.23}, {"atom": "P108", "bonds_angstrom": {"P124": 2.293, "Ga100": 2.436, "Ga120": 2.47, "Ga104": 2.475}, "bond_angles_degrees": [104.8, 108.1, 108.4, 109.1, 111.9, 114.1], "iao_charge": -0.04, "iao_charge_in_the_clean_stack": -0.18}, {"atom": "P110", "bonds_angstrom": {"P124": 2.276, "Ga102": 2.438, "Ga99": 2.458, "Ga117": 2.463}, "bond_angles_degrees": [105.4, 108.1, 109.6, 110.1, 110.1, 113.3], "iao_charge": -0.04, "iao_charge_in_the_clean_stack": -0.18}, {"atom": "In131", "bonds_angstrom": {"P139": 2.545, "P142": 2.555, "P125": 2.559}, "bond_angles_degrees": [99.9, 106.7, 108.5], "iao_charge": 0.19, "iao_charge_in_the_clean_stack": 0.3}, {"atom": "Ga119", "bonds_angstrom": {"P107": 2.314, "P127": 2.318, "P112": 2.336}, "bond_angles_degrees": [111.6, 118.2, 119.0], "iao_charge": 0.23, "iao_charge_in_the_clean_stack": 0.15}, {"atom": "Ga136", "bonds_angstrom": {"P140": 2.303, "P144": 2.309, "P128": 2.324}, "bond_angles_degrees": [114.3, 118.1, 120.1], "iao_charge": 0.24, "iao_charge_in_the_clean_stack": 0.15}], "distances_across_the_defect_angstrom": {"P124–P126": 2.24, "P124–P110": 2.28, "P124–P108": 2.29, "P126–P110": 3.6, "P126–P108": 3.63, "P108–P110": 3.7}, "new_bonds_angstrom": {"P108–P124": 2.29, "P110–P124": 2.28, "P124–P126": 2.24}, "broken_bonds_angstrom": {"Ga119–P124": 4.34, "P124–In131": 3.79, "P124–Ga136": 4.39}, "largest_move_of_a_host_atom_angstrom": {"within 5 Å": 2.52, "beyond": 0.11}, "hirshfeld_spins": {"In131": 0.34, "Ga119": 0.1, "P139": 0.08, "Ga136": 0.06}, "hyperfine_couplings_MHz": [{"atom": "In131", "isotope": "In-115", "isotropic": 1936.5, "principal_values": [1835.9, 1843.4, 2130.2]}, {"atom": "P124", "isotope": "P-31", "isotropic": 509.0, "principal_values": [502.1, 507.5, 517.4]}, {"atom": "P139", "isotope": "P-31", "isotropic": 71.5, "principal_values": [40.1, 42.4, 132.1]}, {"atom": "Ga119", "isotope": "Ga-69", "isotropic": 38.7, "principal_values": [21.2, 21.8, 73.0]}], "localised_orbitals": [{"eV": 0.35, "spin": "down", "filling": 0.0, "share_on_the_near_atoms": 0.55, "largest_shares": {"In131": 0.23, "Ga119": 0.11, "Ga136": 0.08, "P139": 0.06}}, {"eV": 1.05, "spin": "up", "filling": 0.0, "share_on_the_near_atoms": 0.53, "largest_shares": {"Ga119": 0.2, "P124": 0.07, "In113": 0.04, "In131": 0.04}}, {"eV": 1.17, "spin": "down", "filling": 0.0, "share_on_the_near_atoms": 0.55, "largest_shares": {"P124": 0.1, "Ga119": 0.09, "P108": 0.07, "P110": 0.06}}], "included_correction_for_periodic_images_eV": 0.15, "near_atoms_angstrom": {"P124": [-0.04, 0.04, 0.06], "P108": [1.22, -1.35, -1.27], "P126": [-1.42, -1.29, 1.22], "P110": [-1.38, 1.29, -1.3], "Ga104": [2.73, 0.05, -2.65], "Ga99": [0.01, 2.76, -2.7], "In131": [0.19, 2.76, 2.7], "Ga120": [2.73, -2.77, 0.07], "Ga100": [-0.09, -2.8, -2.72], "In132": [0.02, -2.77, 2.78], "Ga134": [-2.74, 0.05, 2.81], "Ga102": [-2.86, -0.05, -2.7], "Ga117": [-2.77, 2.8, 0.06], "Ga118": [-2.83, -2.8, -0.04], "Ga119": [3.0, 3.12, -0.13], "Ga136": [3.06, -0.2, 3.16], "P128": [4.1, -1.35, 1.43], "P122": [-4.1, 1.41, 1.43], "P112": [4.15, 1.51, -1.36], "P142": [-1.42, 1.45, 4.19], "P107": [1.42, 4.22, -1.42], "P125": [-1.48, 4.23, 1.44], "P140": [1.51, -1.44, 4.33], "P144": [4.18, 1.47, 4.29], "P127": [4.17, 4.33, 1.47], "P139": [1.58, 4.23, 4.23]}}, "change of HSE06's formation energy in a cell of twice the area, eV": 0.07}, {"charge": "+1", "formation_energy_eV": {"HSE06": 3.02, "HISS": 3.52, "r²SCAN": 3.31}, "in_HSE06": {"net_spin_moment_mu_B": 0, "atoms": [{"atom": "P124", "bonds_angstrom": {"P126": 2.231, "Ga119": 2.414, "Ga136": 2.457, "In131": 2.592}, "bond_angles_degrees": [103.1, 107.0, 107.0, 108.1, 113.0, 117.4], "iao_charge": -0.09, "iao_charge_in_the_clean_stack": -0.23}, {"atom": "P126", "bonds_angstrom": {"P124": 2.231, "P108": 2.276, "P110": 2.283}, "bond_angles_degrees": [106.4, 106.8, 108.9], "iao_charge": 0.09, "iao_charge_in_the_clean_stack": -0.23}, {"atom": "P108", "bonds_angstrom": {"P126": 2.276, "Ga104": 2.433, "Ga100": 2.466, "Ga120": 2.473}, "bond_angles_degrees": [104.2, 108.2, 109.7, 110.2, 111.6, 112.6], "iao_charge": -0.05, "iao_charge_in_the_clean_stack": -0.18}, {"atom": "P110", "bonds_angstrom": {"P126": 2.283, "Ga99": 2.43, "Ga102": 2.477, "Ga117": 2.48}, "bond_angles_degrees": [104.3, 107.6, 108.4, 110.8, 112.0, 113.4], "iao_charge": -0.05, "iao_charge_in_the_clean_stack": -0.18}, {"atom": "Ga118", "bonds_angstrom": {"P121": 2.399, "P109": 2.402, "P106": 2.482, "In132": 2.927}, "bond_angles_degrees": [97.8, 99.3, 100.8, 103.6, 108.9, 143.9], "iao_charge": 0.03, "iao_charge_in_the_clean_stack": 0.15}, {"atom": "In132", "bonds_angstrom": {"P141": 2.596, "P123": 2.616, "P140": 2.702, "Ga118": 2.927}, "bond_angles_degrees": [89.2, 95.4, 99.7, 103.2, 104.0, 157.0], "iao_charge": 0.18, "iao_charge_in_the_clean_stack": 0.3}, {"atom": "Ga134", "bonds_angstrom": {"P142": 2.305, "P138": 2.309, "P122": 2.315}, "bond_angles_degrees": [114.1, 118.3, 121.3], "iao_charge": 0.26, "iao_charge_in_the_clean_stack": 0.15}], "distances_across_the_defect_angstrom": {"P124–P126": 2.23, "P126–P108": 2.28, "P126–P110": 2.28, "P124–P108": 3.61, "P124–P110": 3.62, "P108–P110": 3.71}, "new_bonds_angstrom": {"P108–P126": 2.28, "P110–P126": 2.28, "Ga118–In132": 2.93, "P124–P126": 2.23}, "broken_bonds_angstrom": {"Ga118–P126": 3.93, "P126–In132": 3.62, "P126–Ga134": 4.46}, "largest_move_of_a_host_atom_angstrom": {"within 5 Å": 2.57, "beyond": 0.22}, "localised_orbitals": [{"eV": 1.22, "spin": "both", "filling": 0.0, "share_on_the_near_atoms": 0.51, "largest_shares": {"Ga134": 0.12, "Ga118": 0.07, "P126": 0.07, "In132": 0.06}}, {"eV": 1.49, "spin": "both", "filling": 0.0, "share_on_the_near_atoms": 0.47, "largest_shares": {"P126": 0.08, "P110": 0.06, "P108": 0.05, "Ga134": 0.05}}], "included_correction_for_periodic_images_eV": 0.04, "near_atoms_angstrom": {"P126": [0.09, 0.01, 0.05], "P110": [-1.19, 1.38, -1.26], "P108": [1.41, -1.27, -1.29], "P124": [1.46, 1.33, 1.21], "In132": [-0.49, -2.71, 2.37], "Ga102": [-2.71, -0.06, -2.58], "Ga100": [0.01, -2.77, -2.65], "Ga118": [-2.56, -2.88, 0.31], "Ga136": [2.7, -0.07, 2.8], "Ga117": [-2.71, 2.8, 0.09], "Ga99": [0.12, 2.82, -2.72], "In131": [-0.02, 2.79, 2.75], "Ga120": [2.79, -2.79, 0.08], "Ga104": [2.9, 0.06, -2.69], "Ga119": [2.88, 2.83, -0.04], "Ga134": [-3.09, 0.24, 3.16], "P106": [-4.0, -1.55, -1.21], "P140": [1.27, -1.5, 4.03], "P122": [-4.11, 1.4, 1.43], "P109": [-1.42, -4.17, -1.36], "P123": [1.45, -4.19, 1.44], "P142": [-1.51, 1.46, 4.31], "P121": [-4.13, -4.3, 1.46], "P141": [-1.56, -4.21, 4.2], "P138": [-4.19, -1.45, 4.28]}}, "change of HSE06's formation energy in a cell of twice the area, eV": 0.15, "higher_forms_without_the_electronic_search": {"HSE06": [{"eV_higher": 0.17, "net_spin_moment_mu_B": 0, "new_bonds_angstrom": {"P108–P126": 2.27, "P110–P126": 2.28, "P124–P126": 2.24, "In132–Ga134": 3.03}, "broken_bonds_angstrom": {"Ga118–P126": 4.41, "P126–In132": 3.64, "P126–Ga134": 3.97}}], "r²SCAN": [{"eV_higher": 0.16, "net_spin_moment_mu_B": 0, "new_bonds_angstrom": {"P108–P126": 2.28, "P110–P126": 2.3, "P124–P126": 2.25}, "broken_bonds_angstrom": {"Ga118–P126": 4.37, "P126–In132": 3.6, "P126–Ga134": 3.99}}, {"eV_higher": 0.59, "net_spin_moment_mu_B": 0, "new_bonds_angstrom": {"Ga100–Ga120": 2.81, "P108–P110": 2.26, "P108–P124": 2.28, "P108–P126": 2.27}, "broken_bonds_angstrom": {"Ga100–P108": 3.73, "Ga104–P108": 4.41, "P108–Ga120": 3.87}}, {"eV_higher": 1.21, "net_spin_moment_mu_B": 0, "new_bonds_angstrom": {"P108–P124": 2.33, "P110–P124": 2.31}, "broken_bonds_angstrom": {"Ga119–P124": 2.72, "P124–In131": 3.87, "P124–Ga136": 4.16}}]}}, {"charge": "0", "formation_energy_eV": {"HSE06": 3.85, "HISS": 4.58, "r²SCAN": 3.85}, "in_HSE06": {"net_spin_moment_mu_B": 1, "atoms": [{"atom": "P124", "bonds_angstrom": {"P126": 2.236, "Ga119": 2.416, "Ga136": 2.468, "In131": 2.606}, "bond_angles_degrees": [102.7, 107.1, 107.6, 108.6, 112.4, 117.3], "iao_charge": -0.1, "iao_charge_in_the_clean_stack": -0.23}, {"atom": "P126", "bonds_angstrom": {"P124": 2.236, "P108": 2.272, "P110": 2.283}, "bond_angles_degrees": [106.6, 106.7, 109.4], "iao_charge": 0.1, "iao_charge_in_the_clean_stack": -0.23}, {"atom": "P108", "bonds_angstrom": {"P126": 2.272, "Ga104": 2.423, "Ga100": 2.466, "Ga120": 2.479}, "bond_angles_degrees": [104.5, 109.1, 109.1, 109.1, 112.2, 112.5], "iao_charge": -0.05, "iao_charge_in_the_clean_stack": -0.18}, {"atom": "P110", "bonds_angstrom": {"P126": 2.283, "Ga99": 2.425, "Ga102": 2.475, "Ga117": 2.49}, "bond_angles_degrees": [104.0, 107.6, 109.1, 111.2, 111.7, 113.0], "iao_charge": -0.05, "iao_charge_in_the_clean_stack": -0.18}, {"atom": "Ga118", "bonds_angstrom": {"P109": 2.394, "P121": 2.399, "P106": 2.46, "In132": 2.955}, "bond_angles_degrees": [97.7, 100.3, 104.9, 105.4, 110.2, 137.1], "iao_charge": 0.02, "iao_charge_in_the_clean_stack": 0.15}, {"atom": "In132", "bonds_angstrom": {"P141": 2.624, "P140": 2.739, "P123": 2.79, "Ga118": 2.955}, "bond_angles_degrees": [82.6, 93.8, 94.1, 98.0, 99.8, 166.3], "iao_charge": 0.17, "iao_charge_in_the_clean_stack": 0.3}, {"atom": "Ga134", "bonds_angstrom": {"P142": 2.366, "P138": 2.383, "P122": 2.437}, "bond_angles_degrees": [102.9, 108.4, 110.9], "iao_charge": 0.05, "iao_charge_in_the_clean_stack": 0.15}], "distances_across_the_defect_angstrom": {"P124–P126": 2.24, "P126–P108": 2.27, "P126–P110": 2.28, "P124–P108": 3.62, "P124–P110": 3.62, "P108–P110": 3.72}, "new_bonds_angstrom": {"P108–P126": 2.27, "P110–P126": 2.28, "Ga118–In132": 2.95, "P124–P126": 2.24}, "broken_bonds_angstrom": {"Ga118–P126": 3.97, "P126–In132": 3.49, "P126–Ga134": 4.04}, "largest_move_of_a_host_atom_angstrom": {"within 5 Å": 2.56, "beyond": 0.2}, "hirshfeld_spins": {"Ga134": 0.22, "Ga118": 0.17, "In132": 0.08, "P142": 0.06}, "hyperfine_couplings_MHz": [{"atom": "Ga118", "isotope": "Ga-69", "isotropic": 1099.8, "principal_values": [1061.5, 1067.0, 1170.9]}, {"atom": "Ga134", "isotope": "Ga-69", "isotropic": 1046.0, "principal_values": [992.5, 997.2, 1148.1]}, {"atom": "In132", "isotope": "In-115", "isotropic": -648.6, "principal_values": [-686.0, -674.3, -585.5]}, {"atom": "P142", "isotope": "P-31", "isotropic": 136.9, "principal_values": [118.5, 121.7, 170.4]}], "localised_orbitals": [{"eV": 0.39, "spin": "up", "filling": 1.0, "share_on_the_near_atoms": 0.46, "largest_shares": {"Ga134": 0.17, "Ga118": 0.14, "In132": 0.08, "P142": 0.05}}, {"eV": 1.1, "spin": "down", "filling": 0.0, "share_on_the_near_atoms": 0.48, "largest_shares": {"Ga134": 0.17, "Ga118": 0.15, "In132": 0.09, "P109": 0.05}}, {"eV": 1.57, "spin": "up", "filling": 0.0, "share_on_the_near_atoms": 0.52, "largest_shares": {"P126": 0.12, "P110": 0.1, "P108": 0.07, "Ga117": 0.06}}, {"eV": 1.59, "spin": "down", "filling": 0.0, "share_on_the_near_atoms": 0.5, "largest_shares": {"P126": 0.11, "P110": 0.09, "P108": 0.07, "Ga117": 0.06}}], "included_correction_for_periodic_images_eV": -0.01, "near_atoms_angstrom": {"P126": [0.09, -0.01, 0.04], "P110": [-1.2, 1.37, -1.26], "P124": [1.45, 1.32, 1.22], "P108": [1.42, -1.28, -1.3], "In132": [-0.69, -2.43, 2.42], "Ga102": [-2.72, -0.07, -2.58], "Ga100": [0.01, -2.78, -2.65], "Ga117": [-2.73, 2.76, 0.12], "Ga99": [0.12, 2.82, -2.69], "Ga136": [2.71, -0.08, 2.81], "Ga118": [-2.61, -2.91, 0.23], "In131": [-0.04, 2.77, 2.79], "Ga120": [2.77, -2.8, 0.11], "Ga104": [2.9, 0.06, -2.67], "Ga134": [-2.68, -0.12, 2.97], "Ga119": [2.87, 2.83, -0.01], "P122": [-4.01, 1.3, 1.49], "P106": [-4.04, -1.55, -1.25], "P140": [1.29, -1.49, 4.07], "P123": [1.36, -4.09, 1.5], "P109": [-1.42, -4.21, -1.39], "P142": [-1.53, 1.45, 4.32], "P141": [-1.57, -4.17, 4.17], "P121": [-4.14, -4.3, 1.44], "P138": [-4.18, -1.44, 4.28]}}, "change of HSE06's formation energy in a cell of twice the area, eV": 0.12, "higher_forms_without_the_electronic_search": {"HSE06": [{"eV_higher": 0.81, "net_spin_moment_mu_B": 3}], "r²SCAN": [{"eV_higher": 0.25, "net_spin_moment_mu_B": 1, "new_bonds_angstrom": {"P108–P126": 2.24, "Ga118–In132": 2.94, "P124–P126": 2.22}, "broken_bonds_angstrom": {"Ga118–P126": 3.85, "P126–In132": 3.11, "P126–Ga134": 4.43}}, {"eV_higher": 0.53, "net_spin_moment_mu_B": 1}, {"eV_higher": 0.55, "net_spin_moment_mu_B": 3}, {"eV_higher": 0.7, "net_spin_moment_mu_B": 1, "new_bonds_angstrom": {"P110–P124": 2.34}, "broken_bonds_angstrom": {"P124–Ga136": 3.98}}, {"eV_higher": 0.81, "net_spin_moment_mu_B": 1, "new_bonds_angstrom": {"P108–P124": 2.37}, "broken_bonds_angstrom": {"Ga100–P108": 3.62}}]}}, {"charge": "−1", "formation_energy_eV": {"HSE06": 4.56, "HISS": 5.19, "r²SCAN": 4.18}, "in_HSE06": {"net_spin_moment_mu_B": 2, "atoms": [{"atom": "P124", "bonds_angstrom": {"Ga119": 2.347, "Ga136": 2.366, "In131": 2.523}, "bond_angles_degrees": [100.5, 100.7, 106.4], "iao_charge": -0.28, "iao_charge_in_the_clean_stack": -0.23}, {"atom": "P126", "bonds_angstrom": {"Ga118": 2.347, "Ga134": 2.367, "In132": 2.523}, "bond_angles_degrees": [100.5, 100.7, 106.4], "iao_charge": -0.28, "iao_charge_in_the_clean_stack": -0.23}, {"atom": "P108", "bonds_angstrom": {"Ga120": 2.383, "Ga104": 2.391, "Ga100": 2.392}, "bond_angles_degrees": [111.2, 111.5, 114.0], "iao_charge": -0.05, "iao_charge_in_the_clean_stack": -0.18}, {"atom": "P110", "bonds_angstrom": {"Ga117": 2.383, "Ga102": 2.39, "Ga99": 2.391}, "bond_angles_degrees": [111.2, 111.5, 114.0], "iao_charge": -0.05, "iao_charge_in_the_clean_stack": -0.18}], "distances_across_the_defect_angstrom": {"P126–P110": 3.66, "P124–P108": 3.66, "P124–P126": 3.67, "P126–P108": 3.84, "P124–P110": 3.84, "P108–P110": 4.18}, "largest_move_of_a_host_atom_angstrom": {"within 5 Å": 0.37, "beyond": 0.09}, "hirshfeld_spins": {"P108": 0.57, "P110": 0.56, "P124": 0.1, "P126": 0.1}, "hyperfine_couplings_MHz": [{"atom": "P110", "isotope": "P-31", "isotropic": 181.4, "principal_values": [72.0, 75.2, 397.0]}, {"atom": "P108", "isotope": "P-31", "isotropic": 180.8, "principal_values": [71.2, 74.4, 396.8]}, {"atom": "P124", "isotope": "P-31", "isotropic": 107.6, "principal_values": [91.2, 93.6, 137.9]}, {"atom": "P126", "isotope": "P-31", "isotropic": 106.4, "principal_values": [90.4, 92.7, 136.2]}], "localised_orbitals": [{"eV": -0.37, "spin": "up", "filling": 1.0, "share_on_the_near_atoms": 0.39, "largest_shares": {"P126": 0.18, "P124": 0.07, "P141": 0.03, "P138": 0.03}}, {"eV": -0.23, "spin": "down", "filling": 1.0, "share_on_the_near_atoms": 0.43, "largest_shares": {"P126": 0.15, "P124": 0.14, "Ga118": 0.02, "Ga119": 0.02}}, {"eV": 0.61, "spin": "down", "filling": 0.0, "share_on_the_near_atoms": 0.7, "largest_shares": {"P110": 0.21, "P108": 0.2, "P124": 0.07, "P126": 0.07}}, {"eV": 0.85, "spin": "down", "filling": 0.0, "share_on_the_near_atoms": 0.7, "largest_shares": {"P108": 0.28, "P110": 0.26}}], "included_correction_for_periodic_images_eV": 0.03, "near_atoms_angstrom": {"P126": [-1.4, -1.19, 1.18], "P124": [1.4, 1.19, 1.18], "P110": [-1.48, 1.47, -1.33], "P108": [1.49, -1.47, -1.33], "In131": [0.07, 2.7, 2.71], "In132": [-0.07, -2.7, 2.71], "Ga100": [-0.02, -2.8, -2.64], "Ga99": [0.02, 2.8, -2.64], "Ga102": [-2.83, -0.03, -2.62], "Ga104": [2.83, 0.03, -2.62], "Ga134": [-2.75, -0.06, 2.76], "Ga136": [2.76, 0.06, 2.76], "Ga118": [-2.78, -2.76, 0.13], "Ga119": [2.78, 2.76, 0.13], "Ga117": [-2.83, 2.83, 0.09], "Ga120": [2.83, -2.83, 0.09], "P122": [-4.14, 1.4, 1.46]}}, "change of HSE06's formation energy in a cell of twice the area, eV": 0.07, "higher_forms_without_the_electronic_search": {"HSE06": [{"eV_higher": 0.04, "net_spin_moment_mu_B": 0, "new_bonds_angstrom": {"P108–P126": 2.27, "P110–P126": 2.29, "Ga118–In132": 2.78, "P124–P126": 2.24, "In132–Ga134": 2.75}, "broken_bonds_angstrom": {"Ga118–P126": 3.9, "P123–In132": 3.03, "P126–In132": 3.33, "P126–Ga134": 3.98}}, {"eV_higher": 0.37, "net_spin_moment_mu_B": 0}], "r²SCAN": [{"eV_higher": 0.18, "net_spin_moment_mu_B": 0}, {"eV_higher": 0.51, "net_spin_moment_mu_B": 0, "new_bonds_angstrom": {"P110–P124": 2.37}, "broken_bonds_angstrom": {"P124–Ga136": 3.85}}]}}, {"charge": "−2", "formation_energy_eV": {"HSE06": 4.98, "HISS": 5.84, "r²SCAN": 4.43}, "in_HSE06": {"net_spin_moment_mu_B": 1, "atoms": [{"atom": "P124", "bonds_angstrom": {"Ga136": 2.347, "Ga119": 2.354, "In131": 2.516}, "bond_angles_degrees": [99.4, 101.4, 106.7], "iao_charge": -0.28, "iao_charge_in_the_clean_stack": -0.23}, {"atom": "P126", "bonds_angstrom": {"Ga118": 2.347, "Ga134": 2.354, "In132": 2.498}, "bond_angles_degrees": [101.1, 101.7, 105.2], "iao_charge": -0.28, "iao_charge_in_the_clean_stack": -0.23}, {"atom": "P108", "bonds_angstrom": {"Ga120": 2.386, "Ga100": 2.389, "Ga104": 2.391}, "bond_angles_degrees": [112.0, 112.4, 114.2], "iao_charge": -0.04, "iao_charge_in_the_clean_stack": -0.18}, {"atom": "P110", "bonds_angstrom": {"Ga99": 2.343, "Ga102": 2.352, "Ga117": 2.354}, "bond_angles_degrees": [103.8, 105.0, 108.3], "iao_charge": -0.24, "iao_charge_in_the_clean_stack": -0.18}], "distances_across_the_defect_angstrom": {"P126–P110": 3.54, "P124–P126": 3.65, "P124–P110": 3.66, "P124–P108": 3.67, "P126–P108": 3.85, "P108–P110": 3.99}, "largest_move_of_a_host_atom_angstrom": {"within 5 Å": 0.37, "beyond": 0.1}, "hirshfeld_spins": {"P108": 0.58}, "hyperfine_couplings_MHz": [{"atom": "P108", "isotope": "P-31", "isotropic": 357.1, "principal_values": [131.9, 133.1, 806.1]}, {"atom": "P124", "isotope": "P-31", "isotropic": 105.1, "principal_values": [91.9, 92.7, 130.7]}, {"atom": "P111", "isotope": "P-31", "isotropic": 36.4, "principal_values": [15.0, 16.0, 78.3]}, {"atom": "As91", "isotope": "As-75", "isotropic": 32.2, "principal_values": [14.3, 15.2, 67.0]}], "localised_orbitals": [{"eV": -0.1, "spin": "up", "filling": 1.0, "share_on_the_near_atoms": 0.55, "largest_shares": {"P124": 0.23, "P126": 0.16}}, {"eV": -0.06, "spin": "down", "filling": 1.0, "share_on_the_near_atoms": 0.53, "largest_shares": {"P126": 0.2, "P124": 0.16, "Ga118": 0.03}}, {"eV": 0.22, "spin": "up", "filling": 1.0, "share_on_the_near_atoms": 0.55, "largest_shares": {"P110": 0.27, "P126": 0.1, "As93": 0.05}}, {"eV": 0.26, "spin": "down", "filling": 1.0, "share_on_the_near_atoms": 0.59, "largest_shares": {"P110": 0.27, "P126": 0.11, "P124": 0.06, "As93": 0.04}}, {"eV": 1.03, "spin": "down", "filling": 0.0, "share_on_the_near_atoms": 0.7, "largest_shares": {"P108": 0.49}}], "included_correction_for_periodic_images_eV": 0.14, "near_atoms_angstrom": {"P124": [1.41, 1.15, 1.2], "P126": [-1.36, -1.22, 1.21], "P110": [-1.32, 1.35, -1.23], "P108": [1.49, -1.48, -1.35], "Ga102": [-2.77, 0.08, -2.58], "In131": [0.07, 2.68, 2.68], "Ga99": [-0.09, 2.78, -2.61], "Ga100": [-0.03, -2.79, -2.65], "Ga104": [2.81, 0.04, -2.63], "In132": [-0.07, -2.73, 2.73], "Ga134": [-2.74, -0.08, 2.74], "Ga119": [2.76, 2.75, 0.12], "Ga118": [-2.77, -2.75, 0.13], "Ga117": [-2.76, 2.76, -0.02], "Ga136": [2.78, 0.06, 2.77], "Ga120": [2.84, -2.83, 0.1], "P122": [-4.1, 1.4, 1.43]}}, "change of HSE06's formation energy in a cell of twice the area, eV": 0.05, "higher_forms_without_the_electronic_search": {"r²SCAN": [{"eV_higher": 1.04, "net_spin_moment_mu_B": 1, "new_bonds_angstrom": {"P110–P124": 2.23, "Ga119–In131": 2.77, "P124–P126": 2.23, "In131–Ga136": 2.75}, "broken_bonds_angstrom": {"Ga119–P124": 3.85, "P124–Ga136": 3.95, "P125–In131": 3.07, "In131–P142": 2.92}}]}}, {"charge": "−3", "formation_energy_eV": {"HSE06": 5.69, "HISS": 6.8, "r²SCAN": 4.96}, "in_HSE06": {"net_spin_moment_mu_B": 0, "atoms": [{"atom": "P124", "bonds_angstrom": {"Ga136": 2.341, "Ga119": 2.355, "In131": 2.495}, "bond_angles_degrees": [100.3, 102.8, 105.8], "iao_charge": -0.26, "iao_charge_in_the_clean_stack": -0.23}, {"atom": "P126", "bonds_angstrom": {"Ga134": 2.342, "Ga118": 2.355, "In132": 2.495}, "bond_angles_degrees": [100.3, 102.8, 105.8], "iao_charge": -0.26, "iao_charge_in_the_clean_stack": -0.23}, {"atom": "P108", "bonds_angstrom": {"Ga120": 2.341, "Ga100": 2.344, "Ga104": 2.355}, "bond_angles_degrees": [104.2, 105.4, 107.3], "iao_charge": -0.23, "iao_charge_in_the_clean_stack": -0.18}, {"atom": "P110", "bonds_angstrom": {"Ga117": 2.34, "Ga99": 2.344, "Ga102": 2.355}, "bond_angles_degrees": [104.2, 105.4, 107.3], "iao_charge": -0.23, "iao_charge_in_the_clean_stack": -0.18}], "distances_across_the_defect_angstrom": {"P124–P108": 3.51, "P126–P110": 3.51, "P124–P110": 3.63, "P126–P108": 3.63, "P124–P126": 3.63, "P108–P110": 3.8}, "largest_move_of_a_host_atom_angstrom": {"within 5 Å": 0.35, "beyond": 0.09}, "localised_orbitals": [{"eV": 0.16, "spin": "both", "filling": 1.0, "share_on_the_near_atoms": 0.59, "largest_shares": {"P126": 0.21, "P124": 0.2, "Ga118": 0.03, "Ga119": 0.03}}, {"eV": 0.46, "spin": "both", "filling": 1.0, "share_on_the_near_atoms": 0.64, "largest_shares": {"P110": 0.12, "P108": 0.12, "P124": 0.12, "P126": 0.12}}, {"eV": 0.55, "spin": "both", "filling": 1.0, "share_on_the_near_atoms": 0.56, "largest_shares": {"P108": 0.19, "P110": 0.19, "P105": 0.04, "P111": 0.04}}], "included_correction_for_periodic_images_eV": 0.31, "near_atoms_angstrom": {"P124": [1.37, 1.19, 1.22], "P126": [-1.38, -1.19, 1.22], "P110": [-1.33, 1.36, -1.19], "P108": [1.33, -1.36, -1.19], "Ga104": [2.75, -0.08, -2.57], "Ga102": [-2.75, 0.07, -2.56], "Ga99": [-0.08, 2.76, -2.6], "Ga100": [0.08, -2.76, -2.6], "In131": [0.07, 2.72, 2.69], "In132": [-0.07, -2.72, 2.69], "Ga119": [2.75, 2.74, 0.11], "Ga118": [-2.75, -2.74, 0.11], "Ga136": [2.76, 0.07, 2.74], "Ga134": [-2.77, -0.07, 2.74], "Ga117": [-2.78, 2.78, -0.03], "Ga120": [2.78, -2.78, -0.03], "P122": [-4.12, 1.41, 1.43]}}, "change of HSE06's formation energy in a cell of twice the area, eV": -0.02}], "agreement_of_the_functionals": {"formation_energies_of_one_sign": "7 of 7"}, "run_times": ["r²SCAN relaxation in our DFT code (192 atoms): 93 s on 16 vCPUs (AMD EPYC).", "search of the defect's forms with the learned potential PET-MAD, 2 runs (191 atoms): 140 to 191 s each on 16 vCPUs (AMD EPYC).", "r²SCAN single point with a search for lower states in our DFT code (192 atoms): 129 s on 32 vCPUs (AMD EPYC).", "r²SCAN rough single points on the proposed forms in our DFT code, 4 runs (191 atoms): 208 to 250 s each on 16 vCPUs (AMD EPYC 9755, Intel Xeon 6975P-C).", "r²SCAN relaxation in our DFT code, 72 runs (191 to 192 atoms): 11 to 35 s each on one H100.", "relaxations with a learned potential, and not DFT, 12 runs (191 atoms): 3 to 8 s each on one shared H100.", "r²SCAN single point with a search for lower states in our DFT code, 7 runs (191 atoms): 14 to 30 s each on one H100.", "HSE06 relaxation in our DFT code (192 atoms): 200 s on 32 vCPUs (AMD EPYC).", "HSE06 single point with a search for lower states in our DFT code (192 atoms): 57 s on one H200.", "HSE06 relaxation in our DFT code, 20 runs (191 to 384 atoms): 16 to 116 s each on one H100.", "HSE06 single point with a search for lower states in our DFT code, 16 runs (191 atoms): 48 to 158 s each on one H100.", "HISS single point with a search for lower states in our DFT code, 7 runs (191 atoms): 63 to 106 s each on one H100.", "HISS single point with a search for lower states in our DFT code (192 atoms): 77 s on one H200.", "TASK single point with a search for lower states in our DFT code, 7 runs (191 atoms): 14 to 27 s each on one H100.", "TASK single point with a search for lower states in our DFT code (192 atoms): 100 s on 32 vCPUs (AMD EPYC)."]}